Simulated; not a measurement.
{"formula": "CuInCr4S8", "space_group": "F-43m", "property": "core-level shift in X-ray photoemission", "of": {"line": "Cu 2p", "reference": "copper, in space group 225"}, "method": {"name": "r²SCAN without spin–orbit coupling, with a core electron taken out of one atom in a supercell of 56 atoms, and the valence electrons relaxed (ΔSCF). Our own script subtracts the reference crystal's result", "program": "VASP 6.6.1, with our DFT code and pydefect 0.10.1 for a charged supercell's images", "known_error": "Our only tests on magnets were ten lines of Fe, Co, Ni, NiO, Co₃Sn₂S₂, CuBi₂O₄ and VN (to which r²SCAN gives moments), of which divalent Cu's lay 1.5 eV below the measured one, and the others from 0.7 below to 0.4 above, while in ionic oxides without moments most lines were about 1 eV too high."}, "notes": ["The hole leaves the supercell charged. The screening part includes a correction of +0.19 eV for its periodic images, with the electrons' permittivity of 10.5 to 10.8 that our DFT code gives in PBEsol+U.", "Counted from the valence band's top, as the known error's measurements of such crystals are too, a shift tells as much of that top as of the atom's charge. Counted from the Fermi level, as most spectra are, the line would lie higher by up to that top's real distance from the conduction band. The top is r²SCAN's, whose error differs between kinds of state, so a small shift between two crystals with unlike tops may be the functional's.", "A positive shift is a higher binding energy than the reference's. The initial-state part is from the level's depth in the ground state, and the screening part is positive where the hole is screened less well than in the reference. Satellites, vibrations and surfaces are left out.", "The level's depth is from the crystal's own cell, and the screening part from two runs of the supercell with the same settings, with the hole and without. There the hole's atom is a species of its own, and the others may have softer PAW files.", "The reference was calculated at its measured structure.", "The remaining notes are on the crystal's structure and ground state.", "r²SCAN can choose the wrong magnetic order, or give one to a crystal that really has none."], "caution": "The crystal's structure or ground state is in some doubt; see the notes after the results.", "values": {"binding_energy_from_the_valence_band_top_eV": 931.7, "binding_energy_shift_eV": -1.0, "initial_state_part_eV": -1.64, "screening_part_eV": 0.63, "counted_from": "the valence band's top", "reference_counted_from": "the Fermi level"}, "structure": {"cell": {"a": 10.073}, "sites": [["Cu", "4a", 0, 0, 0], ["In", "4c", 0.25, 0.25, 0.25], ["Cr", "16e", 0.6304, 0.6304, 0.6304], ["S", "16e", 0.3897, 0.3897, 0.3897], ["S", "16e", 0.8676, 0.8676, 0.8676]], "relaxed_in": "r²SCAN", "starting_structure": "a calculated one from the Materials Cloud three-dimensional crystals database, as copied in the data set Massive Atomic Diversity"}, "ground_state": {"method": "r²SCAN", "program": "our DFT code", "energy_above_hull_meV_per_atom": 0, "magnetic_order": "antiferromagnetic"}, "notes_on_the_results": {"notes": ["The spins were started in the crystal's antiferromagnetic order. The reference, copper, is calculated with no moments allowed, so any shift includes what the moments themselves do.", "The remaining notes are on the crystal's structure and ground state.", "In its magnetic order, a distortion strains the crystal by up to 0.3% and shifts atoms by up to 0.01 Å, which is averaged out in the structure that is given.", "Without a U, the gap in r²SCAN of a compound with moments on an open d shell can be several times too narrow."]}, "run_times": {"this_property": ["Our DFT code, PBEsol+U DFPT permittivity and Born charges with their ground state (28 atoms, 64 k-points, further k-points of its own for the field's response, spin-polarised): 78 s on 16 vCPUs (AMD EPYC).", "pydefect, image-charge correction: 2 s on 4 vCPUs (Intel Xeon).", "Its runs, timed or not, include those on its reference."]}}